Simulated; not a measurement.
{"formula": "Ni(OH)Cl", "space_group": "R3m", "property": "a calculation that gave no result", "of": {"calculation": "the peeling of one layer"}, "method": {"name": "the peeling of one layer, for the crystal as relaxed in r²SCAN+U+rVV10 (U = 2.4 eV on Ni)", "program": "The DFT code for the ground state"}, "notes": ["The remaining notes are on the crystal's structure and ground state.", "In our tests on oxides of divalent Mn or Ni, the gap in r²SCAN with a U was mostly too narrow, by up to 1.8 eV.", "r²SCAN+U+rVV10 can choose the wrong magnetic order, or give one to a crystal that really has none."], "caution": "Some of these results are doubtful; see the notes after them.", "structure": {"cell": {"a": 3.277, "c": 15.614}, "sites": [["Ni", "3a", 0, 0, 0], ["O", "3a", 0, 0, 0.2779], ["H", "3a", 0, 0, 0.2159], ["Cl", "3a", 0, 0, 0.7625]], "relaxed_in": "r²SCAN+U+rVV10 (U = 2.4 eV on Ni)", "starting_structure": "a calculated one from the Alexandria database"}, "ground_state": {"method": "r²SCAN+U+rVV10", "program": "dft", "energy_above_hull_meV_per_atom": 42, "magnetic_order": "antiferromagnetic"}, "notes_on_the_results": {"notes": ["Those differ slightly, which adds to the error of any difference between the runs, and can by itself fail a check.", "One of the crystal's layers was to be taken out into vacuum, but the free layer's band gap or moments differ so much from the crystal's that its magnetic electrons may have settled in another state, so the two energies aren't compared.", "The remaining notes are on the crystal's structure and ground state.", "The crystal's relaxation began in space group Cm with 4 atoms in the primitive cell, and ended within 0.03 Å of the higher symmetry of space group R3m.", "The crystal lies 42 meV per atom above another structure of this formula, one built by analogy with a form of CuOHCl, in space group P2_1/c."]}, "run_times": {"this_calculation": ["r²SCAN+U+rVV10 single point, 2 runs (spin-polarised): 7 s (4 atoms, 49 k-points, cell with vacuum) and 17 s (8 atoms, 147 k-points) on 4 vCPUs (Intel Xeon).", "r²SCAN+U+rVV10 single point (4 atoms, 49 k-points, spin-polarised, cell with vacuum): 10 s on 16 vCPUs (Intel Xeon).", "Together these used 4.3 vCPU-minutes."]}}